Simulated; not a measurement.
{"formula": "Hf3ZrO8", "space_group": "P1", "property": "point defect", "of": {"defect": "Zr on Hf's site", "site": ["Hf", "1a", 0, 0, 0]}, "method": {"name": "HSE06 supercell at one k-point, with the atoms held where r²SCAN left them after a search in PBEsol, and corrected for its size", "program": "VASP 6.6.1, with our DFT code for the band gap and the permittivities, and pydefect 0.10.1 for the correction", "known_error": "This sort of defect wasn't checked systematically, but donors' levels deeper than 0.1 eV were 0.3 eV from measured ones on average, and anion vacancies' 0.5 eV."}, "notes": ["Where Zr has a partly filled d or f shell, its levels are less sure, since its structures and spins are r²SCAN's, and a hybrid too can misplace such a shell.", "An electron that might trap itself beside it wasn't sought. This Zr has no valence electron left to give once the defect's charge is 0, so at +2 the further holes are on the host's atoms, some of which may have formed a new bond. Only the nearest neighbours are listed, so longer bonds may be left out.", "The remaining notes are on the crystal's structure and ground state.", "The gap in r²SCAN is typically 20 to 30% too narrow, by our tests."], "caution": "Some of these results are doubtful; see the notes after them.", "structure": {"cell": {"a": 5.041, "b": 5.069, "c": 5.256, "alpha": 90.09, "beta": 90.01, "gamma": 90.15}, "sites": [["Hf", "1a", 0, 0, 0], ["Hf", "1a", 0, 0.5007, 0.4353], ["Hf", "1a", 0.5346, 0.5004, 0.9356], ["Zr", "1a", 0.5329, 0.0008, 0.4989], ["O", "1a", 0.1954, 0.1417, 0.3358], ["O", "1a", 0.2008, 0.6429, 0.1035], ["O", "1a", 0.3369, 0.1406, 0.8374], ["O", "1a", 0.3373, 0.6371, 0.6027], ["O", "1a", 0.7301, 0.2514, 0.1981], ["O", "1a", 0.7312, 0.7498, 0.2353], ["O", "1a", 0.8069, 0.2504, 0.7001], ["O", "1a", 0.8076, 0.7491, 0.7367]], "relaxed_in": "r²SCAN", "starting_structure": "an ordered model of a disordered alloy, made by putting other elements into a structure from the Materials Project or the Crystallography Open Database and relaxing it with the learned potential PET-OMat"}, "values": {"host_band_gap_eV": 5.78, "stable_charges": null, "transition_levels": [{"charges": "+2/0", "above_valence_band_eV": null, "below_conduction_band_eV": null}, {"charges": "0/-1", "above_valence_band_eV": 5.69, "below_conduction_band_eV": 0.09}]}, "ground_state": {"method": "r²SCAN", "program": "our DFT code", "energy_above_hull_meV_per_atom": 20, "magnetic_order": "none"}, "repeats": [{"of": "the study of a defect in HSE06", "report": ["Where the record gives no value, any figure that this repeat has for it isn't a value either.", "Our DFT code repeated one HSE06 run for each charge that counts, on the structure that was picked from VASP's runs, with its own PAW files. Counting from the valence-band top, it has (+2/0) at 0.59 eV (0.56 eV); (0/−1) at 5.74 eV (5.69 eV). VASP's values are in brackets. The gap, the step from the supercell's k-point to the true valence-band top and the permittivity weren't repeated. Our DFT code's orbitals weren't examined, so VASP's runs decide which states count.", "The repeat doesn't remove any doubt that the notes give."], "run_times": {"this_calculation": ["Our DFT code, HSE06 single point, 6 runs (96 atoms, 1 k-point): from 93 s to 4.8 min (spin-polarised, charged cell) on 16 vCPUs (AMD EPYC), summing to 15 min.", "pydefect, finite-size charge corrections, 4 runs: 3 s each on 4 vCPUs (AMD EPYC), summing to 12 s.", "Our DFT code, r²SCAN single point with band energies (12 atoms, 128 k-points, bands at 26 k-points): 20 s on 4 vCPUs (AMD EPYC).", "Together these used 4.0 vCPU-hours."]}}], "notes_on_the_results": {"notes": ["Charges from +2 to −2 were calculated, in a supercell of 96 atoms whose images lie 10.5 Å apart. There, at one mean-value k-point, away from Γ, VASP relaxed 17 defect structures with PBEsol, and then, with r²SCAN, the best at each charge that the defect held. A relaxation stops, often at its first step in the second functional, once it is predicted to gain under 4 meV more in the first or 8 meV in the second, and that gain is counted. One that runs out of steps may have up to 50 meV left. The size correction (after Kumagai and Oba) uses a static permittivity of 20 to 25 by axis. Of three sites it is on the one that is lowest at a charge of 0, by 0.00 and 0.00 eV in PBEsol. Its other charges were started only there, and on another site its levels may differ.", "VASP then ran HSE06 on five of the defect's structures and on the perfect cell, with the atoms held. Those are the states that were stable in r²SCAN or might become so, and the hybrid hasn't tested any other charge. The valence-band top is the perfect cell's highest level, moved by r²SCAN's step from its k-point to the true top, and the gap of 5.8 eV is HSE06's by our DFT code. These values leave out spin–orbit coupling, which narrows the ground state's gap by 0.03 eV.", "The study in r²SCAN has these doubts. A hole traps itself beside it by 0.49 eV, and in the perfect crystal by 0.54 eV, so the defect hardly binds it, and the energy and levels at a charge of +1 aren't counted. Whether a charge more positive than 0 is stable isn't known, since that turns on an energy that this method can't give. The hybrid ran only on its structures, so a level beside a charge of +1 isn't settled here either.", "As the Fermi level rises through the gap, the defect's charge seems to go from +2 to 0, then −1. (+2/0) isn't settled, and came out 0.56 eV above the valence-band top and 5.22 eV below the conduction-band bottom. It takes more than one electron at once (negative U), and there the charge +1 lies 0.27 eV higher. (0/−1) lies 5.69 eV above the valence-band top and 0.09 eV below the conduction-band bottom.", "Counting from the valence-band top, the study from r²SCAN's energies, in the same gap, has (+2/+1) unsettled at 0.37 eV; (+1/0) at 0.49 eV. That study's energy at a charge of +1 isn't plain r²SCAN's, whose self-interaction tends to spread a carrier. The trapped hole's energy is taken from its orbital, as calculated in the same structure without that carrier. Not all of that study's levels are settled.", "At a charge of 0, it has 7 O at 2.03 to 2.27 Å, where Hf had 7 O at 2.03 to 2.25 Å. At a charge of −1, with one unpaired electron and 47% of the atoms' spin on two Zr, it has 7 O at 2.05 to 2.25 Å, where Hf had 7 O at 2.03 to 2.25 Å. At a charge of +2, it has 7 O at 2.01 to 2.29 Å, where Hf had 7 O at 2.03 to 2.25 Å, and lies 0.3 Å off the site, and one O atom has moved 0.9 Å off its site.", "At a charge of +2, HSE06 leaves a force of 1.2 eV/Å, net of any in the perfect cell, on an atom, so that state might gain up to some tenths of an eV by relaxing. With self-interaction taken out, the study in r²SCAN traps a hole 0.49 eV from the valence-band top, at a charge of +1. Methods can differ by half an eV or more on such a carrier, even on one structure.", "The level (0/−1) lies so near the conduction-band bottom that the charge −1 may not be stable. In the study in r²SCAN, the last electron at a charge of −1 is bound hardly more deeply, if at all, than one that traps itself in the perfect crystal, which gains 0.44 eV with its self-interaction avoided. So it may belong or pass to the host, and that charge may not be stable. HSE06 often makes so wide a gap too narrow, by a few tenths of an eV or, in the widest, by over 2 eV, so levels may lie further from one edge or both than is given, and one just inside the true gap may be missed."]}, "run_times": {"this_property": ["Our DFT code, r²SCAN single point (12 atoms, 90 k-points): 11 s on 4 vCPUs (AMD EPYC).", "Our DFT code, HSE06 single point with band energies (12 atoms, 36 k-points, bands at 2 k-points): 37 s on 16 vCPUs (AMD EPYC).", "Our DFT code, r²SCAN single point with band energies (12 atoms, 128 k-points, bands at 4 k-points): 13 s on 4 vCPUs (AMD EPYC).", "Our DFT code, r²SCAN DFPT Γ-point phonons, permittivity and Born charges with their ground state (12 atoms, 90 k-points, 90-point k-mesh for the density and further k-points of its own for the field's response): 76 s on 16 vCPUs (Intel Xeon).", "pydefect, finite-size charge corrections, 26 runs: 2 to 5 s each on 4 vCPUs, summing to 74 s.", "Its runs, timed or not, include those on the perfect crystal, and the semilocal search for the defect's structures."]}}